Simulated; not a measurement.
{"formula": "TlTiO(PO4)", "space_group": "Pna2_1", "property": "elastic stiffness", "method": {"name": "r²SCAN, from the stresses under strains of about 1% with the atoms relaxed, at 0 K", "program": "dft", "known_error": "In our tests of r²SCAN on semiconductors and insulators without moments, the bulk modulus was typically 6% from the measured one (167 crystals), and the shear modulus 4%, mostly too high (57)."}, "notes": ["The constants are the independent ones, in Voigt's notation, with x along a and y in the plane of a and b.", "The first three moduli are a polycrystal's, as Hill's means of Reuss's and Voigt's bounds, and they give the sound speeds and the Debye temperature. The hydrostatic bulk modulus is a single crystal's, in the limit of zero pressure. The minimum conductivity is Cahill's estimate of what vibrations alone would carry in the same solid fully disordered, at high temperature, and isn't the crystal's.", "An elastically stable crystal can still have unstable vibrations.", "The values leave out spin–orbit coupling.", "The remaining notes are on the crystal's structure and ground state.", "In a wide-gap oxide of Ti, V, Nb, Ta, Mo or W, the gap in r²SCAN is typically 0 to 15% below the measured edge of absorption, by our tests."], "values": {"bulk_modulus_GPa": 89.7, "shear_modulus_GPa": 53.1, "young_modulus_GPa": 133, "poisson_ratio": 0.25, "elastically_stable": true, "elastic_constants_GPa": {"C11": 167, "C12": 46.0, "C13": 49.7, "C22": 161, "C23": 57.8, "C33": 173, "C44": 54.1, "C55": 52.4, "C66": 44.5}, "density_g_per_cm3": 5.42, "hydrostatic_bulk_modulus_GPa": 89.6, "bulk_modulus_bounds_GPa": [89.6, 89.8], "shear_modulus_bounds_GPa": [52.8, 53.4], "universal_anisotropy_index": 0.06, "bulk_over_shear_modulus": 1.69, "young_moduli_along_x_y_z_GPa": [147, 136, 145], "linear_compressibilities_along_x_y_z_per_TPa": [3.91, 3.88, 3.37], "longitudinal_sound_speed_km_per_s": 5.44, "transverse_sound_speed_km_per_s": 3.13, "mean_sound_speed_km_per_s": 3.47, "debye_temperature_K": 430, "minimum_lattice_thermal_conductivity_W_per_m_K": 1.1}, "measured": ["Measured: density 5.41 g/cm³ (single crystal)."], "structure": {"cell": {"a": 12.955, "b": 6.502, "c": 10.562}, "sites": [["Tl", "4a", 0.1026, 0.1925, 0], ["Tl", "4a", 0.1171, 0.788, 0.2446], ["Ti", "4a", 0.1298, 0.4997, 0.5689], ["Ti", "4a", 0.2448, 0.7643, 0.8199], ["P", "4a", 0.0016, 0.3369, 0.3135], ["P", "4a", 0.1815, 0.005, 0.5618], ["O", "4a", 0.0123, 0.5404, 0.6891], ["O", "4a", 0.0139, 0.4852, 0.425], ["O", "4a", 0.0937, 0.8026, 0.8343], ["O", "4a", 0.0999, 0.2056, 0.2969], ["O", "4a", 0.1146, 0.195, 0.5884], ["O", "4a", 0.1158, 0.8146, 0.5317], ["O", "4a", 0.2228, 0.4635, 0.4332], ["O", "4a", 0.2222, 0.5505, 0.6878], ["O", "4a", 0.2488, 0.4626, 0.1775], ["O", "4a", 0.2457, 0.5456, 0.9482]], "relaxed_in": "r²SCAN", "starting_structure": "a measured one from the Crystallography Open Database"}, "ground_state": {"method": "r²SCAN", "program": "dft", "energy_above_hull_meV_per_atom": 0, "magnetic_order": "none"}, "run_times": {"this_property": ["r²SCAN relaxation in a fixed cell for the elastic constants, 7 runs (64 atoms, 24 k-points): from 44 s (1 step) to 4.2 min (8 steps) on 16 vCPUs (Intel Xeon), summing to 17 min."]}}